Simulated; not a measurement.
{"formula": "Ba2Pt3AuGa4", "space_group": "P-4m2", "property": "orbital make-up of the electronic states", "method": {"name": "r²SCAN, with Löwdin's projections of the states", "program": "our DFT code", "known_error": "In our tests on 61 crystals, our DFT code and VASP agreed within 0.05 eV on a centre and 1 point on a share nine times in ten, but another choice of orbitals often changes a share by 10 to 60% of itself, and typically moves a centre by 0.1 eV, or by 0.3 for an early metal's d and 0.7 for a metal's p."}, "notes": ["Our DFT code projects the states on free atoms' orbitals, made orthogonal by Löwdin's method, and our own script averages over energy, so counts and shares are approximate.", "A shell's centre is the mean energy of the middle 80% of its filled states, over all its element's atoms, and its marks are the means around their 10% and 90% points. Its count includes its share of the bonds, so a formally empty shell has one too.", "Energies are from the Fermi level, and states are counted down to −12 eV, or −17 for Ba 5p, Ga 4s and Ga 4p. A shell may have gaps between its marks, so its centre is a mean and needn't be a level. Weight in a distant band can pull a mark far out, and the centre too.", "Densities of states are of both spins, and are converged to about 5%, except beside narrow peaks and in dips. Those at the Fermi level are averaged over about 0.1 eV, so beside a steep edge they take in its tail.", "The rest of the states lies in shells that aren't named, such as most elements' outer s, or in no orbital, as between the atoms. Most metals' empty p shells aren't projected on, so their neighbours' counts and shares take in part of that weight.", "The empty d shell of Ba is projected on for the shares, and not for the counts.", "The d shell of Ba is wide enough to take in part of the neighbours' states, so its weight at the Fermi level can be too high.", "These states are calculated without spin–orbit coupling, which would split Au 5d, Ba 5p and Pt 5d."], "structure": {"cell": {"a": 4.572, "c": 10.266}, "sites": [["Ba", "2g", 0, 0.5, 0.249], ["Pt", "1a", 0, 0, 0], ["Pt", "2g", 0, 0.5, 0.6214], ["Au", "1b", 0.5, 0.5, 0], ["Ga", "1c", 0.5, 0.5, 0.5], ["Ga", "1d", 0, 0, 0.5], ["Ga", "2g", 0, 0.5, 0.8769]], "relaxed_in": "r²SCAN", "starting_structure": "a calculated one from the Alexandria database"}, "values": {"filled_shells": {"Ba 5p": {"electrons_per_atom": 5.9, "centre_eV": -13.34, "lower_mark_eV": -13.5, "upper_mark_eV": -11.9}, "Pt 5d": {"electrons_per_atom": 9.1, "centre_eV": -3.22, "lower_mark_eV": -4.7, "upper_mark_eV": -1.9}, "Au 5d": {"electrons_per_atom": 9.6, "centre_eV": -5.06, "lower_mark_eV": -6.1, "upper_mark_eV": -3.6}, "Ga 4s": {"electrons_per_atom": 1.4, "centre_eV": -6.33, "lower_mark_eV": -8.5, "upper_mark_eV": -1.3}, "Ga 4p": {"electrons_per_atom": 2.2, "centre_eV": -3.21, "lower_mark_eV": -7.7, "upper_mark_eV": -0.3}}, "states_at_the_fermi_level_per_eV_per_atom": 0.53, "mean_states_per_eV_per_atom_in_ranges_from_the_fermi_level": {"−1.5 to 0 eV": 0.41, "−0.3 to 0 eV": 0.51, "0 to 0.3 eV": 0.51, "0 to 1.5 eV": 0.47}, "shares_at_the_fermi_level_percent": {"Ga 4p": 47, "Ba 5d": 21, "Pt 5d": 16, "Ga 4s": 5, "Au 5d": 2, "the rest": 9}, "states_at_the_fermi_level_per_eV_per_atom_of_its_element": {"Ba 5d": 0.55, "Pt 5d": 0.29, "Au 5d": 0.11, "Ga 4s": 0.071, "Ga 4p": 0.62}}, "ground_state": {"method": "r²SCAN", "program": "our DFT code", "energy_above_hull_meV_per_atom": 42, "magnetic_order": "none"}, "notes_on_the_results": {"notes": ["Within 1.5 eV of the Fermi level the density of states, per eV and atom and averaged over about 0.1 eV, is highest (0.59) at +0.40 eV. Within 1.5 eV of the Fermi level it is lowest (0.29) at −1.15 eV."]}, "run_times": {"this_property": ["Our DFT code, r²SCAN single point with density of states, 2 runs (10 atoms, 256 k-points, 1,372-point k-mesh for the density of states): 32 to 34 s each on 16 vCPUs (AMD EPYC).", "Of these, the runs added for the analysis of the shells (methods run: r²SCAN) used 9.1 vCPU-minutes.", "Of these, the runs added for the analysis of the Fermi level (methods run: r²SCAN) used 8.5 vCPU-minutes.", "A calculation may also rest on runs that weren't added for it."]}}